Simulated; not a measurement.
{"formula": "AgAu2", "space_group": "Pnma", "property": "electric field gradients and quadrupole couplings", "method": {"name": "r²SCAN", "program": "dft", "known_error": "These runs use's own PAW data, which differ from the ground state's."}, "notes": ["The gradients are for atoms at rest. Vzz is the tensor's principal value of largest size. A coupling is the size of eQVzz/h, for the isotope's tabulated quadrupole moment Q (Stone, IAEA, INDC(NDS)-0833, 2021). A site's number counts its element's sites in the structure's order.", "Spin–orbit coupling is left out, which can move the gradients at and beside Au. In our tests it moved some heavy elements' by next to nothing, and Bi's in Bi₂Se₃ by over half."], "caution": "Some of these results are doubtful; see the notes after them.", "structure": {"cell": {"a": 5.792, "b": 4.123, "c": 8.762}, "sites": [["Ag", "4c", 0.1249, 0.25, 0.0824], ["Au", "4c", 0.1248, 0.25, 0.4163], ["Au", "4c", 0.1267, 0.25, 0.7513]], "relaxed_in": "r²SCAN", "starting_structure": "a calculated one from the Alexandria database"}, "values": {"sites": {"Ag": {"Vzz_1e21_V_per_m2": -1.1, "asymmetry": 0.24}, "Au1": {"Vzz_1e21_V_per_m2": 3.85, "asymmetry": 0.54, "Vzz_axis": "at 29° to its shortest bond (to Ag)", "isotope": "197Au", "quadrupole_coupling_size_MHz": 50.9, "highest_NQR_line_MHz": 26.7}, "Au2": {"Vzz_1e21_V_per_m2": -4.6, "asymmetry": 0.31, "Vzz_axis": "at 30° to its shortest bond (to Au)", "isotope": "197Au", "quadrupole_coupling_size_MHz": 60.9, "highest_NQR_line_MHz": 30.9}}}, "ground_state": {"method": "r²SCAN", "program": "dft", "energy_above_hull_meV_per_atom": 1, "magnetic_order": "none"}, "notes_on_the_results": {"notes": ["At Au1, a coarser mesh of k-points changes the gradient by 11%.", "At Au2, a coarser mesh of k-points changes the gradient by 13%.", "By Löwdin's projections in the DFT code, Au1's d orbitals hold 9.79 electrons, and dxy + dx²−y² − (dxz + dyz)/2 − dz² is −0.01, with z along the axis of Vzz; Au2's d orbitals hold 9.79 electrons, and dxy + dx²−y² − (dxz + dyz)/2 − dz² is +0.01, with z along the axis of Vzz. These counts move charge from anions to cations, so they compare only between sites with like neighbours, and to about 0.03 electron. A positive imbalance makes Vzz more positive, but uneven p orbitals, which aren't counted, often outweigh it.", "The gradient at Au1 and Au2 is less sure than the known error says. Those of linear gold(I) were 11 to 38% too small, and those of square-planar gold(III) up to 1.9 mm/s off, most of all where the measured one is near zero.", "At Ag, a coarser mesh of k-points may change the gradient by up to a quarter, or by 0.04 × 10²¹ V/m² where it is small."]}, "run_times": {"this_property": ["r²SCAN single point with electric field gradients (12 atoms, 880 k-points): 85 s on 4 vCPUs (Intel Xeon).", "r²SCAN single point with electric field gradients on a coarser k-mesh as a check (12 atoms, 420 k-points): 41 s on 4 vCPUs (Intel Xeon).", "r²SCAN single point (12 atoms, 420 k-points): 39 s on 4 vCPUs (AMD EPYC).", "Together these used 11 vCPU-minutes."]}}